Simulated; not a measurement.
{"step": "RuCl(CO)3* → RuCl(CO)2* + CO*", "face": "CsCl-type RuSi(110)", "about": "Part of a network of reactions for the thermal atomic layer deposition of RuSi on itself. The slab was cut from the crystal at rev-vdW-DF2's lattice (a = 2.931 Å), and is 6.3 Å thick, with its lowest 50% of atoms held and Ru and Si outermost. In rev-vdW-DF2 it had the lowest surface energy of 8 endings of 5 low-index faces that aren't polar, each in its smallest cell, at chemical potentials midway between those of the film's equilibria with its two neighbouring solids. In rev-vdW-DF2's tests of this slab with Cl, CO and an adatom, a finer k-mesh than the energies' moved an energy of adsorption by up to 0.03 eV (1.5%), a wider cell (where the site was the same) by 0.02 eV (1.1%), and more held layers by 0.04 eV (2.2%), where the percentages are of those energies' mean size. The film is taken to be this form of the crystal, though it may grow in another, or be amorphous.", "method": "Plane-wave PAW DFT in our DFT code. rev-vdW-DF2 made the structures and vibrations, from starts that learned potentials proposed, and r²SCAN+rVV10, optB88-vdW and RPBE are single points on those structures. optB88-vdW is close kin to rev-vdW-DF2, so their agreement shows little, and RPBE has no dispersion, so it binds large fragments too weakly. A star marks what is adsorbed. Each fragment is alone in its cell on a clean face, where a film that grows is crowded and rough. Energies are electronic, with no zero-point energy unless they say so. The slab is Ru32Si32, with its lowest 32 atoms held, in a cell of 0.97 nm² by 22.5 Å, with a dipole correction. Its k-mesh is 2×2 shifted for structures and 3×3 for energies, which are extrapolated from a Gaussian smearing of 0.2 eV. Each energy had a search for lower electronic states. rev-vdW-DF2's also tested for a magnet, and the other methods have spin only where it found one. Wavenumbers are with the slab held still, so by the reduced mass the stretch of a bond to one of its atoms is too low, by up to about half where that atom is much the lighter. Reactants and products are each at their lowest found, and apart, from runs that aren't among those timed here. Atoms count as bonded within 1.22 times the sum of their covalent radii plus 0.1 Å, and hollows of different stacking aren't told apart.", "search": "The learned potential PET-MAD began 18 scans and 40 guesses with the bonds half made, and refined the lowest, which it also tried at 24 other places. Another learned potential climbed from 32 copies of the lowest tops. DFT tried 3 of the lowest paths, and a lower one may exist. Moves between sites and conformers are taken to be faster than the step. One calculator jumped between all these structures, which is the likely cause of any warning on its trajectory's energy.", "known_errors": ["Against 15 barriers of small molecules on Ru, Rh, Ir and NiAl, derived from measurements (three are those of functionals that match molecular beams, one of them RPBE), the mean absolute error was 0.41 eV (46% of the mean size) in rev-vdW-DF2, 0.50 (55%) in r²SCAN+rVV10, 0.35 (39%) in optB88-vdW and 0.16 (18%) in RPBE. On average rev-vdW-DF2 put the 7 from the gas 0.56 eV (77%) too low, the 5 splittings on the surface 0.29 eV (31%) too low and the 3 recombinations 0.28 eV (22%) too high. In rev-vdW-DF2, 29 differences between them of over 0.2 eV (0.87 on average) were 58% off, and 86% had the right sign. So rev-vdW-DF2 missed our pass mark (0.2 eV and 25%, with differences under 50% off and 85% right in sign). RPBE met it. Trends between faces are barely tested. No measured case had a halogen, a precursor or a large ligand, or was on Mo or a silicide.", "In all 26 whole reactions that were checked against tabulated enthalpies (of metal halides, carbonyls and RuO₄), all four methods put the way from the gaseous precursor to the film too far uphill, by a mean 1.6 to 1.9 eV a molecule (47% to 57% of the mean size). Their spread doesn't show this error, and how it's shared among the steps is unknown.", "A random 162 steps were searched again on PET-MAD alone, about three times as hard and from another seed. In rev-vdW-DF2 its top was over 0.1 eV lower (about 14% of a typical barrier) in 24, and that much higher in 11. Only 10 of the lower ones were converged saddles that lead to the products, and those were at most 0.5 eV lower.", "As a test of the program alone, VASP made r²SCAN+rVV10 single points on the same structures for 1099 steps of smaller fragments without spin. Its barriers differed from our DFT code's by a mean 0.004 eV (0.6% of their mean size), and by at most 0.03."], "outcome": "The top is a saddle that was converged on DFT's forces, with a negative curvature along its mode. DFT relaxations from its two sides gave the structures before and after it. Those could stop at 0.05 eV/Å, so either may be a shelf and no true minimum.", "top_above_the_reactants_eV": {"rev-vdW-DF2": 0.22, "r²SCAN+rVV10": 0.28, "optB88-vdW": 0.22, "RPBE": 0.15, "range": "0.13 eV, 60% of their mean size (0.06 eV without RPBE)"}, "reaction_energy_eV": {"rev-vdW-DF2": -0.46, "r²SCAN+rVV10": -0.52, "optB88-vdW": -0.43, "RPBE": -0.65, "range": "0.22 eV, 43% of their mean size (0.09 eV without RPBE)", "signs": "agree"}, "rates": {"about": "By transition-state theory, at kT/h over the highest in free energy of the top and the two sides, with no tunnelling, diffusion or count of equivalent paths. Where two fragments meet, a constant is per site, and is to be multiplied by both coverages. The adsorbate's atoms vibrate harmonically on a rigid slab, with imaginary modes and those under 50 cm⁻¹ raised to that, which understates the entropy of what is loosely bound.", "°C": [200, 300, 400], "forward": {"rev-vdW-DF2_zero_point_change_to_the_top_eV": -0.02, "rev-vdW-DF2_prefactor_over_the_top_at_300_°C_per_s": "6.8e+12", "log10_rate_constant_per_s": {"rev-vdW-DF2": [10.6, 11.0, 11.3], "r²SCAN+rVV10": [10.0, 10.5, 10.9], "optB88-vdW": [10.7, 11.1, 11.4], "RPBE": [11.4, 11.7, 11.9], "range": [1.4, 1.2, 1.0], "range_without_RPBE": [0.7, 0.6, 0.5]}}, "backward": {"rev-vdW-DF2_zero_point_change_to_the_top_eV": -0.02, "rev-vdW-DF2_prefactor_over_the_top_at_300_°C_per_s": "2.9e+12", "log10_rate_constant_per_s": {"rev-vdW-DF2": [5.4, 6.7, 7.5], "r²SCAN+rVV10": [4.2, 5.7, 6.7], "optB88-vdW": [5.8, 7.0, 7.8], "RPBE": [4.2, 5.7, 6.7], "range": [1.6, 1.3, 1.1], "range_without_RPBE": [1.6, 1.3, 1.1]}}}, "in_rev-vdW-DF2": {"apart": {"RuCl(CO)3*": "Ru to 2 Ru and 1 Si; C to 1 Ru (×2); Cl to 1 Ru", "RuCl(CO)2*": "Ru to 2 Ru and 2 Si; C to 1 Ru; Cl to 1 Ru", "CO*": "C to 1 Ru"}, "along_the_path": {"before": {"eV_against_the_top_on_the_structures_mesh": -0.22, "parting_Ru1–C6_Å": 2.29, "bonded": "Ru to 2 Ru and 1 Si; C to 1 Ru (×2); Cl to 1 Ru"}, "top": {"eV_against_the_top_on_the_structures_mesh": 0.0, "parting_Ru1–C6_Å": 3.3, "bonded": "Ru to 2 Ru and 2 Si; C to 1 Ru (×2); Cl to 1 Ru"}, "after": {"eV_against_the_top_on_the_structures_mesh": -0.11, "parting_Ru1–C6_Å": 3.64, "bonded": "Ru to 2 Ru and 2 Si; C to 1 Ru (×2); Cl to 1 Ru"}}, "at_the_top": {"bonds_to_the_slab_Å": {"Ru1–Si(s)": [2.34, 2.65], "Ru1–Ru(s)": [2.75, 3.1], "C4–Ru(s)": [2.04], "C6–Ru(s)": [1.9], "Cl8–Ru(s)": [2.62]}, "own_bonds_Å": {"Ru1–C2": 1.88, "C2–O3": 1.15, "Ru1–C4": 2.06, "C4–O5": 1.18, "C6–O7": 1.16, "Ru1–Cl8": 2.44}, "bader_charge_e": -0.88, "bader_charges_e": {"Ru1": 0.26, "C2": 0.93, "O3": -1.09, "C4": 0.75, "O5": -1.07, "C6": 0.89, "O7": -1.09, "Cl8": -0.46}, "work_function_eV": {"clean": 5.14, "with_it": 5.65}, "d_band_centre_of_the_bonded_atoms_when_clean_eV": -1.33, "largest_move_of_a_slab_atom_Å": 0.28, "wavenumbers_cm-1": "2 47 61 68 69 84 100 106 148 171 215 246 312 364 408 411 419 428 438 452 476 1813 1972 1989", "structure_Å": "Ru1 0.00 0.00 1.84; C2 -0.01 -1.55 2.91; O3 -0.02 -2.51 3.54; C4 -1.95 0.61 2.06; O5 -2.59 0.81 3.03; C6 -0.14 3.29 1.98; O7 -0.16 3.51 3.12; Cl8 2.32 0.55 2.37; Si(s) -0.96 -1.75 0.10; Si(s) 0.78 0.63 -0.27; Ru(s) -1.96 0.67 0.03; Ru(s) 1.56 -1.77 -0.16; Ru(s) -0.07 3.00 0.11; Ru(s) 3.27 0.60 -0.07"}}, "doubts": ["Some of these results are doubtful; see the notes after them."], "notes_on_the_results": {"doubts": ["On a rigid slab the saddle has no imaginary mode, so its lowest one is left out of the rates."]}, "run_times": ["a search for a fragment's poses with the learned potential PET-MAD (72 atoms): 836 s on 16 vCPUs (AMD EPYC).", "a search for a step's saddles with the learned potential PET-MAD (72 atoms): 822 s on 16 vCPUs (AMD EPYC).", "rev-vdW-DF2 search for a saddle and its ends in our DFT code, with the learned potential PET-MAD choosing the steps, 4 runs (72 atoms): 219 to 1,020 s each on 16 vCPUs (AMD EPYC).", "rev-vdW-DF2 relaxation of a slab in our DFT code (64 atoms): 22 s on 16 vCPUs (AMD EPYC).", "rev-vdW-DF2 single point on a slab in our DFT code, with a search for lower electronic states, 3 runs (64 to 72 atoms): 13 to 331 s each on 16 vCPUs (AMD EPYC).", "r²SCAN+rVV10 single point on a slab in our DFT code, with a search for lower electronic states, 2 runs (64 to 72 atoms): 57 to 184 s each on 16 vCPUs (AMD EPYC).", "optB88-vdW single point on a slab in our DFT code, with a search for lower electronic states, 2 runs (64 to 72 atoms): 25 to 44 s each on 16 vCPUs (AMD EPYC).", "RPBE single point on a slab in our DFT code, with a search for lower electronic states, 2 runs (64 to 72 atoms): 15 to 34 s each on 16 vCPUs (AMD EPYC).", "searches for saddles and their ends with a learned potential, and not DFT (72 atoms): 10 s on one shared H100.", "rev-vdW-DF2 force constants of an adsorbate by finite differences in our DFT code, 2 runs (72 atoms): 281 to 344 s each on 16 vCPUs (AMD EPYC)."]}